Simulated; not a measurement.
{"formula": "Sn4SF6", "space_group": "Cmc2_1", "property": "effective masses", "method": {"name": "r²SCAN+rVV10 without spin–orbit coupling or phonons, as the bare bands' conductivity masses, averaged over each edge's carriers at 300 K", "program": "The DFT code and BoltzTraP2 26.3.1", "known_error": "In our tests against HSE06 with spin–orbit coupling, r²SCAN's mean masses were 8% off for the electrons of 12 semiconductors and 13% off for the holes of nine, which were mostly too light."}, "notes": ["The layers lie in the ac plane.", "A carrier's mass is the harmonic mean over directions.", "The distance to the next band is the least at one k-point, among the states within 0.1 eV of the edge.", "Spin–orbit coupling on its heavy atoms can change the masses markedly.", "The remaining notes are on the crystal's structure and ground state.", "The gap of a halide in r²SCAN+rVV10 is typically 25 to 35% too narrow, by our tests."], "values": {"electron_mass_mₑ": 1.9, "electron_masses_by_direction_mₑ": {"along a": 1.2, "along b": 1.7, "along c": 4.4}, "electron_mass_within_layers_mₑ": 1.9, "electron_density_of_states_mass_mₑ": 3.0, "effective_density_of_conduction_states_at_300_K_per_cm3": 1.3e+20, "conduction_bottom_at": "Γ", "distance_to_the_next_conduction_band_eV": 0.0, "hole_mass_mₑ": 1.5, "hole_masses_by_direction_mₑ": {"along c": 1.2, "along b": 1.2, "along a": 3.2}, "hole_mass_within_layers_mₑ": 1.7, "hole_density_of_states_mass_mₑ": 1.5, "effective_density_of_valence_states_at_300_K_per_cm3": 4.7e+19, "valence_top_at": "Γ", "distance_to_the_next_valence_band_eV": 0.5}, "structure": {"cell": {"a": 8.444, "b": 12.24, "c": 8.671}, "sites": [["Sn", "4a", 0, 0.1535, 0], ["Sn", "4a", 0, 0.3185, 0.4249], ["Sn", "8b", 0.226, 0.4211, 0.893], ["S", "4a", 0, 0.3401, 0.1306], ["F", "4a", 0, 0.1447, 0.4487], ["F", "4a", 0, 0.3801, 0.7823], ["F", "8b", 0.1778, 0.1, 0.1661], ["F", "8b", 0.2479, 0.2486, 0.8909]], "relaxed_in": "r²SCAN+rVV10", "starting_structure": "a calculated one from the Materials Project"}, "ground_state": {"method": "r²SCAN+rVV10", "program": "dft", "energy_above_hull_meV_per_atom": 70, "magnetic_order": "none"}, "notes_on_the_results": {"notes": ["The remaining notes are on the crystal's structure and ground state.", "Another structure of this formula, one from the Materials Project in space group R3, lies 12 meV per atom below the crystal."]}, "run_times": {"this_property": ["r²SCAN+rVV10 single point with band energies, 6 runs (22 atoms, 3×3×3 k-mesh): from 14 s (bands at 32 k-points) to 87 s (bands at 320 k-points) on 16 vCPUs (Intel Xeon), summing to 6.7 min.", "BoltzTraP2, band interpolation and Boltzmann transport (22 atoms, 6 bands, 527 irreducible k-points): 9 s on 4 vCPUs (AMD EPYC).", "Together these used 1.8 vCPU-hours."]}}